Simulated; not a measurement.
{"formula": "ZrTi4Co5", "space_group": "P4/mmm", "property": "relaxed structure and formation energy", "method": {"name": "r²SCAN", "program": "dft", "known_error": "On magnetic metals in our tests, it missed measured formation enthalpies by 0.08 eV per atom and volumes by 2% on average. Its competing phases and elements may have used one too. Put on one zero, their energies agreed within 0.13 meV per atom in nine of ten, but about one magnetic run in fifty ended in another state."}, "notes": ["A learned potential took the relaxation's first steps, and DFT finished it. No distortion of lower symmetry was looked for, except any that an order of spins or orbitals brings, so the crystal may be unstable against one.", "The hull is built from a list of measured and predicted phases of these elements, in the same method. Most of those were relaxed by a learned potential and then loosely by DFT, which in a few left the potential's cell as it was.", "In our tests the cohesive energies of 22 transition metals missed by 0.4 eV per atom on average, and a compound carries its elements' errors in proportion.", "The states at the Fermi level are averaged over about 0.1 eV.", "A label such as Ti1 counts that element's sites, in the structure's order.", "The formation energy is relative to ω-Zr (lower in r²SCAN than its usual form), ω-Ti (lower in r²SCAN than its usual form) and ferromagnetic fcc Co (lower in r²SCAN than its usual form).", "Our list of phases has no other structure of this formula, so none was compared.", "r²SCAN puts the magnetic metals Cr, Fe and Co too low in energy beside many of their compounds, so one that has been made can seem unstable, most of all where that element is among its competing phases. In our tests, the formation energies of CoSb, Co₂P, Zr₂Co, HfCo₂, FeGe, FeSi and Cr₃Si lay about 0.1 to 0.2 eV per atom above measured ones, but those of Pt's alloys with Cr or Fe (CrPt₃, FePt, FePt₃ and Fe₃Pt) lay about as far below.", "r²SCAN can give a metal moments that are too large, or that the real one lacks, and can choose the wrong order."], "caution": "Some of these results are doubtful; see the notes after them.", "structure": {"cell": {"a": 3.022, "c": 15.266}, "sites": [["Zr", "1a", 0, 0, 0], ["Ti", "2g", 0, 0, 0.208], ["Ti", "2g", 0, 0, 0.4028], ["Co", "1d", 0.5, 0.5, 0.5], ["Co", "2h", 0.5, 0.5, 0.1158], ["Co", "2h", 0.5, 0.5, 0.3061]], "relaxed_in": "r²SCAN", "before_relaxation": {"source": "a calculated one from the Alexandria database", "space_group": "P4/mmm", "cell": {"a": 2.981, "c": 15.389}, "sites": [["Zr", "1a", 0, 0, 0], ["Ti", "2g", 0, 0, 0.2108], ["Ti", "2g", 0, 0, 0.4044], ["Co", "1d", 0.5, 0.5, 0.5], ["Co", "2h", 0.5, 0.5, 0.1273], ["Co", "2h", 0.5, 0.5, 0.312]]}}, "values": {"formation_energy_eV_per_atom": -0.373, "energy_above_hull_meV_per_atom": 17, "cohesive_energy_eV_per_atom": 5.18, "band_gap_eV": 0.0, "states_at_fermi_level_per_eV_per_atom": 0.55, "unenhanced_sommerfeld_coefficient_mJ_per_K2_per_mol_of_atoms": 1.3, "density_g_per_cm3": 6.88, "volume_Å3_per_atom": 13.94, "magnetic_order": "ferromagnetic", "kind_of_order_is_decided_in_this_method": false, "net_moment_μB_per_formula_unit": 4.66, "dimensions_of_bonding": 3, "is_polar": false, "nearest_neighbours_Å": {"Ti–Co": 2.56, "Zr–Co": 2.77}, "neighbours": {"Zr": "8 Co at 2.77 Å, 4 Zr at 3.02 Å and 2 Ti at 3.17 Å", "Ti1": "8 Co (4 at 2.56 and 4 at 2.61 Å), 5 Ti (1 at 2.97 and 4 at 3.02 Å) and 1 Zr at 3.17 Å", "Ti2": "8 Co at 2.60 Å and 6 Ti (2 at 2.97 and 4 at 3.02 Å)", "Co1": "8 Ti at 2.60 Å and 6 Co (2 at 2.96 and 4 at 3.02 Å)", "Co2": "4 Ti at 2.56 Å, 4 Zr at 2.77 Å and 5 Co (1 at 2.90 and 4 at 3.02 Å)", "Co3": "8 Ti (4 at 2.60 and 4 at 2.61 Å) and 6 Co (1 at 2.90, 1 at 2.96 and 4 at 3.02 Å)"}, "lowest_mixture_of_other_formulas": [{"formula": "TiCo", "space_group": "Pm-3m", "share_of_atoms": 0.8, "formation_energy_eV_per_atom": -0.408, "structure_is_from": "the Materials Project"}, {"formula": "ZrCo", "space_group": "Pm-3m", "share_of_atoms": 0.2, "formation_energy_eV_per_atom": -0.318, "structure_is_from": "the Materials Project"}], "energy_above_that_mixture_meV_per_atom": 17}, "notes_on_the_results": {"notes": ["The relaxed crystal is itself among the listed phases, one from Alexandria.", "The magnetic order is undecided, since the lowest states are too close to rank with confidence."]}, "run_times": {"relaxation_and_ground_state": ["The learned potential PET-OMat, first guess at the structure, which DFT may not use (10 atoms): 7 s on 4 vCPUs (Intel Xeon).", "r²SCAN single point, 15 runs (10 atoms): from 14 s (64 k-points, spin-polarised) to 34 s (324 k-points, spin-polarised, light settings) on 4 vCPUs (AMD EPYC), summing to 6.4 min.", "r²SCAN single point, 24 runs (spin-polarised): from 10 s (10 atoms, 676 k-points) to 82 s (40 atoms, 128 k-points, light settings) on 16 vCPUs (AMD EPYC), summing to 9.4 min.", "r²SCAN relaxation, 4 runs (spin-polarised): from 11 s (10 atoms, 288 k-points, 5 steps) to 2.1 min (40 atoms, 84 k-points, 5 steps) on 16 vCPUs (AMD EPYC), summing to 3.3 min.", "r²SCAN single point (10 atoms, 324 k-points, spin-polarised, light settings): 53 s on 4 vCPUs (AMD EPYC).", "r²SCAN single point with band energies (10 atoms, 676 k-points, bands at 162 k-points, spin-polarised): 25 s on 16 vCPUs (AMD EPYC).", "Together these used 4.0 vCPU-hours."]}}